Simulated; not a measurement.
{"material": "Hf0.5Zr0.5O2, as a (011) film at 0% biaxial strain", "series": ["Hf0.5Zr0.5O2, in a cell of 32 formula units, as a film at 0% strain: the film's plane changes", "Fluorite oxides, in a cell of 32 formula units, as a (011) film at 0% strain: the host changes", "Hf0.5Zr0.5O2, in a cell of 32 formula units, as a (011) film: the strain changes"], "method": "Plane-wave PAW DFT in our DFT code, with static nuclei, in a neutral periodic cell of 32 formula units, Hf16Zr16O64. Structures were searched with the learned potential PET-MAD, which also proposed the steps, and relaxed on r²SCAN+rVV10's forces at the k-point (¼, ¼, ¼). Values in r²SCAN, PBEsol and LDA are each relaxed again in that functional, on its own lattice, and HSE06's are single points on the r²SCAN+rVV10 structures. Energies, gaps and charges are taken on four k-points that include Γ, after a search for lower electronic states, which also tries spin in the main method, and in the others if the gap is narrow. A gap is between the last filled and the first empty level there, a defect's included. The smooth cutoff is centred at 570 eV, or 510 eV in HSE06. The film is a bulk cell with no surfaces, whose plane is held at this strain from the same composition's stress-free polar phase (positive is tensile). It can stretch and shear out of that plane. The polar phase's long axis is a, its polar and spacer layers alternate along b, and its polar axis is c. Space groups are those of the pure oxides. The starting state was tested for a plateau by relaxing its atoms further, towards 0.001 eV/Å, and then its cell if they moved, and any fall of over 0.5 meV per formula unit was kept. The reversed states and any minimum on a route weren't tested so. The cations are in one fixed quasi-random arrangement. Coordinations are Hoppe's effective ones, with their weighted bond lengths. Uniform reversal is a climbing elastic band on which the rows of anions along c are held in step, as is the ions' net shift along a and b. The atoms are otherwise free. A barrier is its top over the starting state. That top wasn't tested for a second unstable direction, so a lower way may lie beside it. The polarisation is half the charge that a reversal moves along c, by Berry phases. Those phases, and the images' and the reversed state's energies, are at (¼, ¼, ¼). The steepest slope is the field along c at which the band's own path would run downhill throughout. Nothing is relaxed in a field, so it only estimates the intrinsic coercive field. Real films switch by nuclei and moving walls, at lower fields. The free path holds no atoms, and its barrier depends on the cell's size. It was searched with PET-MAD, on which its way between the saddles rests. The other methods have only the saddle that is highest in the main one.", "known_errors": ["The checks against measurements give mean differences, for r²SCAN+rVV10 unless another method is named. Our marks were set beforehand. A value's is in brackets, and changes between compositions or stresses have to be within 50% of their size, with 80% going the right way.", "The polarisation by the tetragonal route, against spontaneous ones inferred from Y-doped HfO2 films: 12% off on 3 values (mark 20%). This met our marks.", "That polarisation, against √3 times the remanent one of (111) HfO2 films with Ce, Y or Zr: 2.1 times as large on 5 values (mark 20%); the changes are 46% off; 2 of 2 go the right way. This missed our marks. A remanent value counts only the part of a film that is polar and switches.", "The steepest slope of a uniform reversal's energy against its polarisation, on the route where it's least, against the coercive fields along c of (111) HfO2 films with Ce, Y or Zr: 7.7 times as large on 5 values (mark 50%). This missed our marks. Films switch by nuclei and moving walls.", "Barriers have no measured values. Other dopants weren't checked, nor the effects of vacancies or strain.", "VASP's r²SCAN+rVV10 differs by 4% on 22 barriers (of 74 meV per formula unit on average).", "In undoped crystals, on 24 barriers (of 106 meV per formula unit on average), the differences from the RPA are 5% for r²SCAN+rVV10, 7% for r²SCAN, 5% for PBEsol, 9% for LDA and 12% for HSE06.", "The free path is searched twice, the second time harder, and the lower sound one is kept. ", "Our DFT code warns that the Berry phases' mesh is coarse, but 2×2×4 k-points changed 15 polarisations by 0.3% at most.", "Another quasi-random arrangement of the dopants changed 48 uniform barriers by 11% on average, and 37 meV per formula unit at most."], "starting_state": {"r²SCAN+rVV10": {"a_b_c_A": [5.25, 5.041, 5.064], "volume_per_cation_site_A3": 33.51, "by_element": {"Hf": {"coordination": 6.8, "bond_A": 2.133, "bader_charge_e": 2.73}, "Zr": {"coordination": 6.8, "bond_A": 2.146, "bader_charge_e": 2.69}, "O": {"coordination": 3.4, "bond_A": 2.138, "bader_charge_e": -1.36}}, "mean_anion_shifts_from_fluorite_A": {"tetragonal_along_a": 0.354, "polar_along_c": 0.287, "antipolar_along_c": 0.283}, "mean_stress_in_the_plane_GPa": 0.1}, "gap_eV": {"r²SCAN+rVV10": 4.58, "HSE06": 5.72}}, "uniform_reversal": {"by the tetragonal structure": {"motion": "The threefold oxygens go back through their fluorite sites, and the same layers end polar.", "barrier_meV_per_formula_unit": {"r²SCAN+rVV10": 63.7, "r²SCAN": 62.3, "PBEsol": 61.1, "LDA": 60.2, "HSE06": 61.0}, "polarisation_uC_per_cm2": {"r²SCAN+rVV10": 53.8, "r²SCAN": 52.0, "PBEsol": 54.5, "LDA": 56.6}, "steepest_slope_as_a_field_there_and_back_MV_per_cm": {"r²SCAN+rVV10": [14.5, 14.6], "r²SCAN": [14.1, 14.0], "PBEsol": [13.9, 13.9], "LDA": [14.5, 14.4]}, "reversed_state's_energy_meV_per_formula_unit": {"r²SCAN+rVV10": -0.1, "r²SCAN": 0.0, "PBEsol": -0.1, "LDA": -0.1}, "r²SCAN+rVV10": {"tetragonal_minimum": "yes", "polarisation_normal_to_the_film_uC_per_cm2": 37.9, "anions'_mean_travel_against_the_cations_A": 0.574, "effective_charge_of_an_anion_over_that_travel_e": -1.96, "images": {"charge_switched_uC_per_cm2": [0.0, 7.1, 14.1, 21.6, 29.1, 34.8, 54.2, 72.7, 79.5, 86.5, 93.6, 100.5, 107.6], "energy_meV_per_formula_unit": [0.0, 8.7, 28.4, 49.5, 61.6, 63.8, 58.2, 63.7, 60.6, 48.6, 28.2, 8.7, -0.1], "largest_force_left_eV_per_A": 0.03}}, "top": {"r²SCAN+rVV10": {"a_b_c_A": [5.25, 5.062, 5.066], "angles_deg": [89.7, 90.0, 90.0], "volume_per_cation_site_A3": 33.66, "by_element": {"Hf": {"coordination": 6.2, "bond_A": 2.123, "bader_charge_e": 2.73}, "Zr": {"coordination": 6.3, "bond_A": 2.138, "bader_charge_e": 2.7}, "O": {"coordination": 3.1, "bond_A": 2.13, "bader_charge_e": -1.36}}, "mean_anion_shifts_from_fluorite_A": {"tetragonal_along_a": 0.301, "polar_along_c": 0.094, "antipolar_along_c": 0.065}, "mean_stress_in_the_plane_GPa": 0.7}, "gap_eV": {"r²SCAN+rVV10": 4.91, "HSE06": 6.06}}}, "with the layers changing roles": {"motion": "The spacer layers turn polar as the polar ones turn into spacers. Halfway is the Pbcn structure, or the tetragonal one where the antipolar shift vanishes.", "barrier_meV_per_formula_unit": {"r²SCAN+rVV10": 63.6, "r²SCAN": 62.3, "PBEsol": 61.1, "LDA": 60.0, "HSE06": 61.0}, "polarisation_uC_per_cm2": {"r²SCAN+rVV10": 53.7, "r²SCAN": 51.9, "PBEsol": 54.4, "LDA": 56.6}, "steepest_slope_as_a_field_there_and_back_MV_per_cm": {"r²SCAN+rVV10": [14.7, 14.6], "r²SCAN": [13.8, 13.7], "PBEsol": [14.1, 14.1], "LDA": [14.5, 14.5]}, "reversed_state's_energy_meV_per_formula_unit": {"r²SCAN+rVV10": -0.1, "r²SCAN": -0.1, "PBEsol": -0.1, "LDA": -0.1}, "antipolar_shift_near_halfway_A": {"r²SCAN+rVV10": 0.0, "r²SCAN": 0.0, "PBEsol": 0.0, "LDA": 0.0}, "r²SCAN+rVV10": {"polarisation_normal_to_the_film_uC_per_cm2": 37.9, "anions'_mean_travel_against_the_cations_A": 0.573, "effective_charge_of_an_anion_over_that_travel_e": -1.96, "images": {"charge_switched_uC_per_cm2": [0.0, 8.9, 17.9, 26.6, 35.4, 44.3, 53.5, 63.3, 72.1, 80.9, 89.7, 98.6, 107.4], "energy_meV_per_formula_unit": [0.0, 13.1, 39.7, 58.6, 63.6, 60.4, 58.3, 60.4, 63.5, 58.5, 39.4, 12.8, -0.1], "largest_force_left_eV_per_A": 0.03}}, "top": {"r²SCAN+rVV10": {"a_b_c_A": [5.25, 5.062, 5.066], "angles_deg": [89.7, 90.1, 90.1], "volume_per_cation_site_A3": 33.66, "by_element": {"Hf": {"coordination": 6.2, "bond_A": 2.123, "bader_charge_e": 2.74}, "Zr": {"coordination": 6.3, "bond_A": 2.139, "bader_charge_e": 2.7}, "O": {"coordination": 3.1, "bond_A": 2.131, "bader_charge_e": -1.36}}, "mean_anion_shifts_from_fluorite_A": {"tetragonal_along_a": 0.3, "polar_along_c": 0.091, "antipolar_along_c": 0.063}, "mean_stress_in_the_plane_GPa": 0.8}, "gap_eV": {"r²SCAN+rVV10": 4.91, "HSE06": 6.06}}}, "across the cation planes": {"motion": "The threefold oxygens go on through a plane of cations, by the Pbcm structure. That moves charge the opposite way to the other two routes.", "barrier_meV_per_formula_unit": {"r²SCAN+rVV10": 151.0, "r²SCAN": 163.7, "PBEsol": 155.0, "LDA": 152.7, "HSE06": 183.1}, "polarisation_uC_per_cm2": {"r²SCAN+rVV10": 67.3, "r²SCAN": 68.5, "PBEsol": 66.9, "LDA": 66.7}, "steepest_slope_as_a_field_there_and_back_MV_per_cm": {"r²SCAN+rVV10": [15.8, 15.9], "r²SCAN": [16.6, 16.7], "PBEsol": [16.3, 16.4], "LDA": [16.6, 16.9]}, "reversed_state's_energy_meV_per_formula_unit": {"r²SCAN+rVV10": 0.0, "r²SCAN": 0.0, "PBEsol": 0.0, "LDA": -0.1}, "r²SCAN+rVV10": {"polarisation_normal_to_the_film_uC_per_cm2": 47.5, "anions'_mean_travel_against_the_cations_A": 0.692, "effective_charge_of_an_anion_over_that_travel_e": -2.03, "images": {"charge_switched_uC_per_cm2": [0.0, 8.1, 19.1, 33.3, 49.8, 67.5, 85.0, 101.3, 115.5, 126.5, 134.6], "energy_meV_per_formula_unit": [0.0, 9.0, 38.7, 85.5, 131.3, 150.7, 131.8, 86.4, 39.3, 9.1, 0.0], "largest_force_left_eV_per_A": 0.04}}, "top": {"r²SCAN+rVV10": {"a_b_c_A": [5.25, 5.011, 4.971], "angles_deg": [91.4, 90.0, 90.0], "volume_per_cation_site_A3": 32.69, "by_element": {"Hf": {"coordination": 6.1, "bond_A": 2.11, "bader_charge_e": 2.72}, "Zr": {"coordination": 6.1, "bond_A": 2.125, "bader_charge_e": 2.68}, "O": {"coordination": 3.0, "bond_A": 2.104, "bader_charge_e": -1.35}}, "mean_anion_shifts_from_fluorite_A": {"tetragonal_along_a": 0.369, "polar_along_c": 0.622, "antipolar_along_c": 0.622}, "mean_stress_in_the_plane_GPa": -0.2}, "gap_eV": {"r²SCAN+rVV10": 4.7, "HSE06": 5.72}}}}, "easiest_uniform_route": {"r²SCAN+rVV10": "with the layers changing roles or by the tetragonal structure (within 2 meV)", "r²SCAN": "by the tetragonal structure or with the layers changing roles (within 2 meV)", "PBEsol": "by the tetragonal structure or with the layers changing roles (within 2 meV)", "LDA": "with the layers changing roles or by the tetragonal structure (within 2 meV)", "HSE06": "by the tetragonal structure or with the layers changing roles (within 2 meV)"}, "lowest_free_path_found": {"search": "PET-MAD relaxed 14 paths, towards 3 reversed states. The one that was kept, by its r²SCAN+rVV10 top, began as the route across the cation planes, taken by single rows of oxygen. It has 5 high summits in PET-MAD, of which r²SCAN+rVV10 refined 1.", "barrier_meV_per_formula_unit": {"r²SCAN+rVV10": 56.4, "r²SCAN": 61.1, "PBEsol": 56.0, "LDA": 55.8, "HSE06": 66.8}, "PET-MAD": {"deepest_well_on_the_way_under_both_polar_states_meV_per_formula_unit": 14}, "r²SCAN+rVV10": {"barrier_eV_per_cell": 1.8, "barrier_over_the_lowest_uniform_one": 0.89, "rows_of_oxygen_at_the_top": {"under a fifth of the way": 0, "on their way": 3, "over four fifths of the way": 5}}, "top": {"r²SCAN+rVV10": {"a_b_c_A": [5.25, 5.019, 5.064], "angles_deg": [90.2, 90.0, 90.0], "volume_per_cation_site_A3": 33.36, "by_element": {"Hf": {"coordination": 6.7, "bond_A": 2.133, "bader_charge_e": 2.73}, "Zr": {"coordination": 6.6, "bond_A": 2.145, "bader_charge_e": 2.69}, "O": {"coordination": 3.4, "bond_A": 2.135, "bader_charge_e": -1.35}}, "mean_anion_shifts_from_fluorite_A": {"tetragonal_along_a": 0.317, "polar_along_c": 0.82, "antipolar_along_c": 0.819}, "mean_stress_in_the_plane_GPa": 1.5}, "gap_eV": {"r²SCAN+rVV10": 4.62, "HSE06": 5.76}}}, "changes": {"from": "Hf0.5Zr0.5O2, stress-free", "the barrier to uniform reversal by the tetragonal structure, in meV per formula unit": {"r²SCAN+rVV10": 1.5, "r²SCAN": 1.2, "PBEsol": 1.9, "LDA": 3.3, "HSE06": 1.6, "methods_agree_on_the_sign": "too close to tell"}, "the barrier to uniform reversal with the layers changing roles, in meV per formula unit": "Not compared, as the two cases' bands pass by different structures halfway.", "the barrier to uniform reversal across the cation planes, in meV per formula unit": {"r²SCAN+rVV10": 2.8, "r²SCAN": 1.9, "PBEsol": 2.6, "LDA": 4.4, "HSE06": 1.6, "methods_agree_on_the_sign": "too close to tell"}, "the barrier on the lowest free path found, in meV per formula unit": {"r²SCAN+rVV10": -0.4, "r²SCAN": -0.3, "PBEsol": -0.3, "LDA": -0.1, "HSE06": -1.0, "methods_agree_on_the_sign": "too close to tell"}, "the polarisation that reverses by the tetragonal structure, in μC/cm²": {"r²SCAN+rVV10": 0.0, "r²SCAN": 0.0, "PBEsol": 0.0, "LDA": -0.1, "methods_agree_on_the_sign": "too close to tell"}, "the polarisation that reverses across the cation planes, in μC/cm²": {"r²SCAN+rVV10": 0.0, "r²SCAN": 0.0, "PBEsol": -0.1, "LDA": 0.0, "methods_agree_on_the_sign": "too close to tell"}}, "r²SCAN+rVV10_structure_at_the_top_with_the_layers_changing_roles": {"cell_A": [[10.501, 0.0, 0.0], [-0.016, 10.123, 0.006], [-0.016, 0.044, 10.132]], "fractional_positions": {"Hf": "0.0047 0.0016 0.0130; 0.0048 0.0025 0.5126; 0.9944 0.2474 0.7614; 0.0056 0.5037 0.5124; 0.9946 0.7484 0.2631; 0.2554 0.2481 0.5125; 0.2561 0.7481 0.5124; 0.4952 0.2495 0.2629; 0.4940 0.2497 0.7636; 0.5049 0.5023 0.0128; 0.5050 0.5030 0.5125; 0.4954 0.7479 0.2620; 0.7446 0.0023 0.7619; 0.7558 0.2471 0.0113; 0.7538 0.2480 0.5121; 0.7555 0.7482 0.0118", "Zr": "0.9947 0.2485 0.2644; 0.0030 0.5004 0.0133; 0.9955 0.7489 0.7634; 0.2466 0.0005 0.2638; 0.2454 0.0025 0.7631; 0.2532 0.2485 0.0137; 0.2468 0.5011 0.2640; 0.2454 0.5016 0.7634; 0.2532 0.7480 0.0138; 0.5049 0.0029 0.0132; 0.5040 0.0028 0.5129; 0.4953 0.7490 0.7642; 0.7463 0.0016 0.2626; 0.7457 0.5021 0.2629; 0.7457 0.5001 0.7630; 0.7546 0.7486 0.5133", "O": "0.1488 0.1276 0.1399; 0.1015 0.1312 0.3916; 0.1486 0.1334 0.6406; 0.0990 0.1301 0.8900; 0.0931 0.3820 0.1523; 0.1568 0.3849 0.4049; 0.0887 0.3864 0.6540; 0.1565 0.3835 0.9026; 0.1487 0.6294 0.1416; 0.1015 0.6324 0.3908; 0.1499 0.6320 0.6394; 0.1006 0.6296 0.8907; 0.0920 0.8822 0.1519; 0.1578 0.8849 0.4047; 0.0908 0.8865 0.6529; 0.1561 0.8843 0.9026; 0.4001 0.1190 0.1420; 0.3510 0.1208 0.3908; 0.3991 0.1209 0.6407; 0.3507 0.1221 0.8902; 0.3424 0.3641 0.1539; 0.4074 0.3667 0.4029; 0.3401 0.3647 0.6530; 0.4074 0.3685 0.9018; 0.4003 0.6180 0.1408; 0.3518 0.6203 0.3907; 0.3998 0.6197 0.6395; 0.3511 0.6207 0.8909; 0.3427 0.8635 0.1544; 0.4080 0.8654 0.4023; 0.3413 0.8663 0.6519; 0.4063 0.8682 0.9023; 0.6497 0.1333 0.1406; 0.6009 0.1329 0.3907; 0.6493 0.1318 0.6407; 0.6012 0.1314 0.8894; 0.5906 0.3864 0.1538; 0.6570 0.3851 0.4038; 0.5895 0.3847 0.6526; 0.6565 0.3834 0.9038; 0.6493 0.6331 0.1409; 0.6006 0.6313 0.3903; 0.6489 0.6300 0.6404; 0.6012 0.6308 0.8919; 0.5917 0.8854 0.1538; 0.6576 0.8853 0.4033; 0.5924 0.8855 0.6535; 0.6580 0.8839 0.9023; 0.8996 0.1192 0.1397; 0.8511 0.1209 0.3911; 0.8991 0.1171 0.6407; 0.8501 0.1174 0.8905; 0.8416 0.3663 0.1507; 0.9066 0.3679 0.4033; 0.8396 0.3615 0.6542; 0.9069 0.3636 0.9019; 0.8994 0.6201 0.1409; 0.8522 0.6211 0.3905; 0.8998 0.6174 0.6408; 0.8501 0.6185 0.8915; 0.8417 0.8647 0.1527; 0.9085 0.8682 0.4013; 0.8412 0.8652 0.6540; 0.9077 0.8644 0.9049"}}, "run_times": ["tighter r²SCAN+rVV10 relaxations of the phases in our DFT code, 6 runs (96 atoms): 55 to 124 s each on 8 vCPUs (AMD EPYC 9755, Intel Xeon).", "one route's r²SCAN+rVV10 relaxations and elastic bands in our DFT code, with starts and steps from PET-MAD, 3 runs (96 atoms): 637 to 642 s each on 8 vCPUs (AMD EPYC 9755).", "a search for paths with PET-MAD, and its r²SCAN+rVV10 saddles in our DFT code, 2 runs (96 atoms): 927 to 1,686 s each on 16 vCPUs (AMD EPYC 9755).", "r²SCAN+rVV10 single points in our DFT code, with a search for lower electronic states and Bader charges (96 atoms): 1,734 s on 8 vCPUs (AMD EPYC 9755).", "the phases, bands and saddle relaxed again in r²SCAN, in our DFT code, with steps from PET-MAD (96 atoms): 1,611 s on 8 vCPUs (AMD EPYC 9755).", "tighter r²SCAN relaxations of the phases in our DFT code (96 atoms): 311 s on 8 vCPUs (AMD EPYC 9755).", "r²SCAN single points in our DFT code, with a search for lower electronic states (96 atoms): 806 s on 8 vCPUs (AMD EPYC 9755).", "the phases, bands and saddle relaxed again in PBEsol, in our DFT code, with steps from PET-MAD (96 atoms): 1,075 s on 8 vCPUs (AMD EPYC 9755).", "tighter PBEsol relaxations of the phases in our DFT code (96 atoms): 180 s on 8 vCPUs (AMD EPYC 9755).", "PBEsol single points in our DFT code, with a search for lower electronic states (96 atoms): 220 s on 8 vCPUs (AMD EPYC 9755).", "the phases, bands and saddle relaxed again in LDA, in our DFT code, with steps from PET-MAD (96 atoms): 1,689 s on 8 vCPUs (AMD EPYC 9755).", "tighter LDA relaxations of the phases in our DFT code (96 atoms): 176 s on 8 vCPUs (AMD EPYC 9755).", "LDA single points in our DFT code, with a search for lower electronic states (96 atoms): 189 s on 8 vCPUs (AMD EPYC 9755).", "HSE06 single points in our DFT code, with a search for lower electronic states (96 atoms): 70 s on one H100.", "r²SCAN+rVV10 single points in our DFT code, with a search for lower electronic states and Berry phases (96 atoms): 2,625 s on 8 vCPUs (AMD EPYC 9755).", "r²SCAN single points in our DFT code, with a search for lower electronic states and Berry phases (96 atoms): 2,491 s on 8 vCPUs (AMD EPYC 9755).", "PBEsol single points in our DFT code, with a search for lower electronic states and Berry phases (96 atoms): 640 s on 8 vCPUs (AMD EPYC 9755).", "LDA single points in our DFT code, with a search for lower electronic states and Berry phases (96 atoms): 521 s on 8 vCPUs (AMD EPYC 9755)."]}